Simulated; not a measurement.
{"formula": "CdZn2S3", "space_group": "Cc", "property": "core-level shift in X-ray photoemission", "of": {"line": "S 2p", "reference": "2H-TaS₂, in space group 194"}, "method": {"name": "r²SCAN without spin–orbit coupling, with a core electron taken out of one atom in a supercell of 36 atoms, and the valence electrons relaxed (ΔSCF). Our own script subtracts the reference crystal's result", "program": "VASP 6.6.1, with our DFT code and pydefect 0.10.1 for a charged supercell's images", "known_error": "In our tests on 31 lines of mostly covalent crystals with a gap and no oxygen or halogen, it missed the measured shifts by 0.3 eV on average, usually too high, and by about 0.9 in diamond, AlN and ZnS, while in ionic oxides most shifts were about 1 eV too high."}, "notes": ["The hole leaves the supercell charged. The screening part includes a correction of +0.41 eV for its periodic images, with the electrons' permittivity of 5.4 to 5.5 that our DFT code gives in r²SCAN.", "Counted from the valence band's top, as the known error's measurements of such crystals are too, a shift tells as much of that top as of the atom's charge. Counted from the Fermi level, as most spectra are, the line would lie higher by up to that top's real distance from the conduction band. The top is r²SCAN's, whose error differs between kinds of state, so a small shift between two crystals with unlike tops may be the functional's.", "The sites of S are numbered as the structure lists them, and a value without a site is the mean over its atoms.", "A positive shift is a higher binding energy than the reference's. The initial-state part is from the level's depth in the ground state, and the screening part is positive where the hole is screened less well than in the reference. Satellites, vibrations and surfaces are left out.", "The level's depth is from the crystal's own cell, and the screening part from two runs of the supercell with the same settings, with the hole and without. There the hole's atom is a species of its own, and the others may have softer PAW files.", "The reference was calculated at its measured structure.", "The remaining notes are on the crystal's structure and ground state.", "The gap in r²SCAN is typically 20 to 30% too narrow, by our tests."], "structure": {"cell": {"a": 6.787, "b": 11.804, "c": 6.76, "beta": 109.08}, "sites": [["Cd", "4a", 0, 0.0869, 0], ["Zn", "4a", 0.0004, 0.417, 0.0028], ["Zn", "4a", 0.0017, 0.2547, 0.5038], ["S", "4a", 0.1053, 0.4185, 0.3696], ["S", "4a", 0.1357, 0.2625, 0.8717], ["S", "4a", 0.1386, 0.0947, 0.3946]], "relaxed_in": "r²SCAN", "starting_structure": "a calculated one from the Alexandria database"}, "values": {"binding_energy_from_the_valence_band_top_eV": 160.83, "binding_energy_shift_eV": 0.02, "initial_state_part_eV": -0.67, "screening_part_eV": 0.7, "binding_energy_from_the_valence_band_top_by_site_eV": {"S1": 160.88, "S2": 160.88, "S3": 160.75}, "binding_energy_shift_by_site_eV": {"S1": 0.07, "S2": 0.07, "S3": -0.06}, "initial_state_part_by_site_eV": {"S1": -0.64, "S2": -0.63, "S3": -0.75}, "screening_part_by_site_eV": {"S1": 0.71, "S2": 0.7, "S3": 0.68}, "counted_from": "the valence band's top", "reference_counted_from": "the Fermi level"}, "ground_state": {"method": "r²SCAN", "program": "our DFT code", "energy_above_hull_meV_per_atom": 10, "magnetic_order": "none"}, "run_times": {"this_property": ["Our DFT code, r²SCAN DFPT permittivity and Born charges with their ground state (12 atoms, 80 k-points, further k-points of its own for the field's response): 46 s on 16 vCPUs (AMD EPYC).", "pydefect, image-charge correction: 2 s on 4 vCPUs (AMD EPYC).", "Its runs, timed or not, include those on its reference."]}}